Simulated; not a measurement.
{"formula": "RbCrMo2O8", "space_group": "P-3m1", "property": "magnetic ground state among collinear orders", "method": {"name": "r²SCAN+U (U = 1 eV on Cr and 2.7 eV on Mo)", "program": "dft", "known_error": "On oxides and halides with a U in our tests, it told rightly whether a magnet has a net moment or is an antiferromagnet in 158 of 184, missed measured ordered moments by 0.3 μB on average, and gave an order to 10 of 11 that really have none. Its competing phases and elements may have used any of our builds. Put on one zero, their energies agreed within 0.13 meV per atom in nine of ten, but about one magnetic run in fifty ended in another state."}, "notes": ["The moments are spins alone, and a site's is that within a sphere whose radius is about 0.4 of its atom's shortest bond.", "In our tests on oxides, the gap in r²SCAN with a U missed measured ones by 0.5 eV on average, and was about as often too wide as too narrow.", "The nearest spins form triangles, whose three spins can't all be opposed. So a non-collinear order, which this search leaves out, may be lower."], "caution": "Some of these results are doubtful; see the notes after them.", "values": {"magnetic_order": "antiferromagnetic", "kind_of_order_is_decided_in_this_method": true, "net_moment_μB_per_formula_unit": 0.0, "site_moments_μB": {"Cr": [2.37, -2.37]}, "list_of_orders": [{"order": "the ground state's order (spins opposed in 2/3 of the Cr–Cr pairs at 5.66 Å and all at 7.45 Å)", "energy_meV_per_magnetic_atom": -2.1}, {"order": "spins opposed in 2/3 of the Cr–Cr pairs at 5.66 Å and none at 7.45 Å", "energy_meV_per_magnetic_atom": -2.0}, {"order": "spins opposed in none of the Cr–Cr pairs at 5.66 Å and all at 7.45 Å", "energy_meV_per_magnetic_atom": 0.0}, {"order": "parallel spins", "energy_meV_per_magnetic_atom": 0}]}, "structure": {"cell": {"a": 5.664, "c": 7.447}, "sites": [["Rb", "1a", 0, 0, 0], ["Cr", "1b", 0, 0, 0.5], ["Mo", "2d", "1/3", "2/3", 0.2709], ["O", "2d", "1/3", "2/3", 0.0395], ["O", "6i", 0.161, 0.839, 0.3447]], "relaxed_in": "r²SCAN+U (U = 1 eV on Cr and 2.7 eV on Mo)", "starting_structure": "a calculated one from the Open Quantum Materials Database"}, "ground_state": {"method": "r²SCAN+U", "program": "dft", "energy_above_hull_meV_per_atom": 0}, "notes_on_the_results": {"notes": ["By their coarse meshes of k-points, the list's energies can be several meV off.", "Spins are opposed in 2/3 of the Cr–Cr pairs at 5.66 Å and in all at 7.45 Å. The spins form alternating (011) layers, 4.1 Å apart.", "This is the lowest state found from five collinear starts. The list's distances and energies, per Cr, are from rougher runs with fewer k-points, on the structure relaxed from parallel spins. With the full k-points, and relaxed only where that promised a gain, this state lies 2.1 meV per Cr below parallel spins. Relaxing this order promised next to no gain, so its structure is the one to which the parallel start relaxed. The list leaves out the state without moments, which lies at +3061."]}}